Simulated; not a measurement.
{"series": "On bare bixbyite Y₂O₃(111), one Y atom takes one hfac after another", "what_changes": "their number", "about": "These values are gathered from the members' own records, and the series may have further members that aren't given here. A pair of members is compared in the methods that have both. The methods disagree on it if two put it in opposite orders, each by more than any stated margin, and it's otherwise too close to tell if one is within that margin. Signs are counted likewise. A percentage is null where the mean size is within the margin. Agreement between methods doesn't show that they're right.", "quantities": [{"quantity": "the energy to take up the last ligand from its acid, in eV", "methods_and_checks": ["A model of a step in thermal atomic layer etching. Materials and reagents are varied systematically, so this pair needn't be a known or workable etch. Each value is the energy of its equation's right side less the left, so a large positive one is a very unfavourable step. What isn't in square brackets is a gas. Each gas is the one written molecule, though some would condense or form dimers, as those of Al and Ga do strongly. Plane-wave PAW DFT, with no zero-point terms. Learned potentials proposed the structures, r²SCAN+rVV10 converged them, and any other method is a single point on those. RPBE has no dispersion term, so can put a state that dispersion binds, as it does a large adsorbed molecule, far too high. This sort missed our check against whether acetylacetone etches oxide powders continuously, a little or not at all, which tests only an order. Over 9 cases, the energy of an atom's whole removal from one flat face in r²SCAN+rVV10 put 7 of 20 like pairs (35%) in the measured order, where the mark was 75% and chance gives 50%. So these energies alone don't tell which oxides an acid etches. No other acid was tested. Split afterwards, 4 of 6 pairs of one valence were right, but only 3 of the other 14. The likely reason is that these energies lack the entropy of the gas that is used up, and so favour a metal that takes more ligands. With two or more ligands on the atom, one search alone can miss a far lower form. "], "members": [{"member": "1", "note": "[surface] + Hhfac → [Y with 1 hfac, 1 H]. hfac is hexafluoroacetylacetonate. By a learned potential, the surface with 1 hfac on its Y atom and 1 H on its O atoms is metastable by about 0.5 eV.", "r²SCAN+rVV10": -3.72, "HSE06-D3(BJ)": -3.53, "rev-vdW-DF2": -3.17, "RPBE": -1.63, "ωB97M-V": -3.88}, {"member": "2", "note": "[Y with 1 hfac, 1 H] + Hhfac → [Y with 2 hfac, 2 H]. hfac is hexafluoroacetylacetonate. By a learned potential, the surface with 2 hfac on its Y atom and 2 H on its O atoms is metastable by about 1.0 eV.", "r²SCAN+rVV10": -2.31, "HSE06-D3(BJ)": -2.28, "rev-vdW-DF2": -1.96, "RPBE": -0.96, "ωB97M-V": -2.33}, {"member": "3", "note": "[Y with 2 hfac, 2 H] + Hhfac → [Y with 3 hfac, 3 H]. With 3 hfac, 1 of the surface's own O has changed site. That state's energy includes this, on which the methods can differ much. With 3 hfac, a ligand is mainly bonded to a neighbouring Y atom. hfac is hexafluoroacetylacetonate. By a learned potential, the surface with 3 hfac on its Y atom and 3 H on its O atoms is metastable by about 1.6 eV.", "r²SCAN+rVV10": -2.69, "HSE06-D3(BJ)": -2.29, "rev-vdW-DF2": -2.21, "RPBE": -0.49, "ωB97M-V": -2.74}], "agreement": {"margin": 0.03, "all methods but RPBE": {"on_each_member's_sign": {"agree": 3, "disagree": 0}, "on_each_pair's_order": {"agree": 2, "disagree": 0, "too_close_to_tell": 1}}, "all methods": {"on_each_member's_sign": {"agree": 3, "disagree": 0}, "on_each_pair's_order": {"agree": 2, "disagree": 1}}, "HSE06-D3(BJ) against r²SCAN+rVV10": {"on_each_member's_sign": {"agree": 3, "disagree": 0}, "on_each_pair's_order": {"agree": 2, "disagree": 0, "too_close_to_tell": 1}, "mean_difference": 0.207, "mean_absolute_difference_as_percent_of_the_mean_size": 7.1, "mean_absolute_difference_in_changes_between_members_as_percent_of_their_mean_size": 26.2}, "rev-vdW-DF2 against r²SCAN+rVV10": {"on_each_member's_sign": {"agree": 3, "disagree": 0}, "on_each_pair's_order": {"agree": 3, "disagree": 0}, "mean_difference": 0.46, "mean_absolute_difference_as_percent_of_the_mean_size": 15.8, "mean_absolute_difference_in_changes_between_members_as_percent_of_their_mean_size": 14.2}, "ωB97M-V against r²SCAN+rVV10": {"on_each_member's_sign": {"agree": 3, "disagree": 0}, "on_each_pair's_order": {"agree": 3, "disagree": 0}, "mean_difference": -0.0767, "mean_absolute_difference_as_percent_of_the_mean_size": 2.6, "mean_absolute_difference_in_changes_between_members_as_percent_of_their_mean_size": 9.9}, "RPBE against r²SCAN+rVV10": {"on_each_member's_sign": {"agree": 3, "disagree": 0}, "on_each_pair's_order": {"agree": 2, "disagree": 1}, "mean_difference": 1.88, "mean_absolute_difference_as_percent_of_the_mean_size": 64.7, "mean_absolute_difference_in_changes_between_members_as_percent_of_their_mean_size": 60.3}}}]}